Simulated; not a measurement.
{"formula": "Rb2CeAg2S4", "space_group": "C2/m", "property": "refractive index and optical absorption", "method": {"name": "r²SCAN+rVV10 by independent particles, moved to HSE06's gap, without excitons, local fields, phonons or spin–orbit coupling", "program": "dft", "known_error": "In our tests on 54 crystals with direct gaps over 1.2 eV, it missed the refractive index measured below the gap by 3% on average, while Abbe numbers were about a quarter too high, and absorption near the edge was often only half the measured."}, "notes": ["The onsets share the error of HSE06's gap. In our three tests on gaps that end in an empty f level, HSE06 without spin–orbit coupling lay 0 to 1.1 eV above the measured optical gap.", "The remaining notes are on the crystal's structure and ground state.", "r²SCAN leaves the 4f electron of trivalent Ce at the Fermi level, which can make an insulator a metal. A partly filled 4f shell has several states in r²SCAN, and a calculation can end in one that is up to 0.1 eV per atom above the lowest.", "r²SCAN+rVV10 puts Cu's and Ag's filled d levels too high, so such a compound's gap is typically 0.6 to 1.1 eV too narrow, and can close."], "caution": "Some of these results are doubtful; see the notes after them.", "values": {"refractive_index_at_long_wavelengths": 2.39, "electronic_permittivity": 5.73, "refractive_index_at_589_nm": 2.84, "refractive_index_at_589_nm_by_polarisation": {"nearly perpendicular to the ab plane": 2.42, "along b": 2.83, "at 5° from a": 3.23}, "birefringence_at_long_wavelengths": 0.324, "birefringence_at_589_nm": 0.808, "abbe_number": null, "onset_of_direct_absorption_at_1_per_μm_eV": 1.7, "onset_above_band_gap_eV": 0.29, "onset_of_direct_absorption_at_10_per_μm_eV": 2.27, "direct_absorption_at_589_nm_per_μm": 4.7, "efficiency_of_an_ideal_solar_cell_0.5_μm_thick_by_direct_absorption_percent": 19.6}, "structure": {"cell": {"a": 14.985, "b": 4.14, "c": 7.806, "beta": 109.79}, "sites": [["Rb", "4i", 0.1352, 0, 0.5662], ["Ag", "4i", 0.3201, 0, 0.0173], ["Ce", "2a", 0, 0, 0], ["S", "4i", 0.1922, 0, 0.1869], ["S", "4i", 0.4887, 0, 0.231]], "relaxed_in": "r²SCAN+rVV10", "starting_structure": "a calculated one from the Alexandria database"}, "ground_state": {"method": "r²SCAN+rVV10", "program": "dft", "energy_above_hull_meV_per_atom": 0, "magnetic_order": "none"}, "notes_on_the_results": {"notes": ["Every transition is moved up by 1.06 eV, which makes the least direct gap 1.66 eV, as in HSE06. The band gap in HSE06 is 1.42 eV, and without phonons nothing is absorbed between the two.", "The transition across r²SCAN+rVV10's least direct gap, at Γ, is forbidden or nearly so: its Kane energy 2|p|²/m is under 0.01 eV. The first transition at that point whose mean Kane energy is 1 eV or more lies 2.57 eV higher.", "Some polarisation reaches 1 per μm at 1.68 eV, and at 2.16 eV all of them do, a spread of 0.48 eV. The first polarisation lies along b and the last perpendicular to the ab plane, 90° apart. In between, the strongest absorption falls back to 0.93 per μm, at 1.91 eV.", "Up to 9 eV, the mean ε₂, smoothed by 0.1 eV, has 5 peaks, of which the lowest in energy and the most prominent are 3.7 at 2.7 eV, 3.3 at 3.2 eV, 5.0 at 5.2 eV and 5.8 at 7.4 eV.", "Light of 589 nm lies above the direct gap, so the index there is the real part of a complex one, which we haven't tested and which can change fast with the wavelength. The mean index rises by 0.2131 from 656 to 486 nm, for an Abbe number of 8.6, which doesn't count, since the crystal absorbs at or near those wavelengths.", "Sunlight (AM1.5G) offers 32.2 mA/cm² above the band gap of 1.42 eV, of which a film 500 nm thick on a mirror, with no reflection at its front, absorbs 19.2 by direct transitions. With only the radiative loss of a perfect absorber with that gap, a film's efficiency would be 19.6%. That is as uncertain as the absorption near the edge.", "The shift exceeds the gap that it corrects, so the strength of the absorption near the edge is uncertain. r²SCAN+rVV10 misplaces the f levels of Ce, so the transitions from or to them are unreliable.", "Spin–orbit coupling, which is left out, narrows the least direct gap by 0.12 eV, and may move the onsets by as much.", "The remaining notes are on the crystal's structure and ground state.", "Its Ce comes out tetravalent, with no moment, which is doubtful in a compound without N, O, F or Cl: in our tests Ce was trivalent in all 30 such compounds that had a gap and a measured structure, though most of their formulas ask for that. So the real crystal, if it exists, may have moments on Ce, and then a narrower gap or none, whatever the method's usual error."]}, "run_times": {"this_property": ["HSE06 single point with band energies (9 atoms, 80 k-points, bands at 4 k-points): 2.8 min on 16 vCPUs (Intel Xeon).", "r²SCAN+rVV10 single point with independent-particle optics (9 atoms, 144 k-points, 72-point k-mesh for the optics, 100 bands, k·p interpolation between the k-points): 76 s on 4 vCPUs (Intel Xeon).", "r²SCAN+rVV10 single point with independent-particle optics (9 atoms, 144 k-points, 1 k-point for the optics, 27 empty bands): 86 s on 4 vCPUs (Intel Xeon).", "Together these used 55 vCPU-minutes."]}}